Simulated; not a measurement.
{"formula": "Y2FeSn4", "space_group": "Amm2", "property": "magnetic moments under pressure", "method": {"name": "r²SCAN, from cells of slightly less and more volume with the shape and atoms relaxed, at 0 K", "program": "dft", "known_error": "In our tests of r²SCAN on three strongly magnetic metals, the net moment's fall with pressure was within 12% of the measured one in two of them, but three times too small in YFe₂, and in 29 crystals whose d ln m/d ln V was 1 or more, another meta-GGA found no magnetic order in half, and typically differed by a factor of two in the rest."}, "notes": ["The values leave out spin–orbit coupling.", "The remaining notes are on the crystal's structure and ground state.", "r²SCAN puts the magnetic metals Cr, Fe and Co too low in energy beside many of their compounds, so one that has been made can seem unstable, most of all where that element is among its competing phases.", "r²SCAN can give a metal moments that are too large, or that the real one lacks, and can choose the wrong order."], "caution": "The crystal's structure or ground state is in some doubt; see the notes after the results.", "values": {"log_moment_slope_with_log_volume": 1.1, "hydrostatic_bulk_modulus_GPa": 66.3}, "structure": {"cell": {"a": 4.497, "b": 4.501, "c": 16.914}, "sites": [["Y", "2a", 0, 0, 0], ["Y", "2b", 0.5, 0, 0.2088], ["Fe", "2a", 0, 0, 0.7973], ["Sn", "2a", 0, 0, 0.3649], ["Sn", "2a", 0, 0, 0.6499], ["Sn", "2b", 0.5, 0, 0.5358], ["Sn", "2b", 0.5, 0, 0.8623]], "relaxed_in": "r²SCAN", "starting_structure": "a guess, made by putting other elements into a known structure and scaling its cell"}, "ground_state": {"method": "r²SCAN", "program": "dft", "energy_above_hull_meV_per_atom": 116, "magnetic_order": "antiferromagnetic"}, "notes_on_the_results": {"notes": ["With 2% less and more volume (steps of 0.02 in ln V), and the shape and atoms relaxed, in the same magnetic order, the pressure changes by +1.39 and −1.27 GPa, which is a bulk modulus of 66.3 GPa. Each 1% of volume changes a by 0.32%, b by 0.32% and c by 0.36%.", "The integral of the spin density's size, which is 0.45 μB per atom, changes by −2.26% when squeezed and by +2.12% when stretched, so d ln m/d ln V is 1.10.", "The remaining notes are on the crystal's structure and ground state.", "In its magnetic order, a distortion shifts atoms by up to 0.03 Å, which is averaged out in the structure that is given."]}, "run_times": {"this_property": ["r²SCAN relaxation in a fixed cell, 9 runs (14 atoms, 270 k-points, spin-polarised): from 86 s (3 steps) to 3.2 min (4 steps) on 16 vCPUs (Intel Xeon), summing to 21 min."]}}